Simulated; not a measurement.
{"formula": "LaMgB5O10", "space_group": "P2_1/c", "property": "band gap", "method": {"name": "HSE06, without phonons or spin–orbit coupling, but for the values that name the coupling", "program": "dft"}, "notes": ["Coordinates of k are in the reciprocal axes of the conventional cell."], "structure": {"cell": {"a": 8.815, "b": 7.611, "c": 12.689, "beta": 131.69}, "sites": [["La", "4e", 0.0514, 0.1887, 0.2348], ["Mg", "4e", 0.4889, 0.5872, 0.8793], ["B", "4e", 0.0984, 0.6707, 0.6116], ["B", "4e", 0.1594, 0.5934, 0.0103], ["B", "4e", 0.2683, 0.0335, 0.0517], ["B", "4e", 0.3582, 0.585, 0.2702], ["B", "4e", 0.4881, 0.1851, 0.9159], ["O", "4e", 0.0318, 0.7201, 0.9927], ["O", "4e", 0.0811, 0.1043, 0.9137], ["O", "4e", 0.1238, 0.5346, 0.8954], ["O", "4e", 0.2187, 0.7237, 0.243], ["O", "4e", 0.233, 0.5226, 0.6454], ["O", "4e", 0.318, 0.627, 0.5101], ["O", "4e", 0.3247, 0.5373, 0.1424], ["O", "4e", 0.327, 0.0771, 0.8166], ["O", "4e", 0.4367, 0.1559, 0.1237], ["O", "4e", 0.4392, 0.1524, 0.4314]], "relaxed_in": "r²SCAN", "starting_structure": "a measured one from the Crystallography Open Database"}, "values": {"band_gap_eV": 7.8, "gap_type": "indirect, but nearly direct", "valence_top_at": "zone-boundary point k = (0.5, 0.5, 0)", "conduction_bottom_at": "zone-boundary point k = (0, 0.5, 0)", "least_direct_gap_eV": 7.81, "least_direct_gap_at": "zone-boundary point k = (0.5, 0.5, 0)", "band_gap_with_spin_orbit_eV": 7.75}, "ground_state": {"method": "r²SCAN", "program": "dft", "energy_above_hull_meV_per_atom": 0, "band_gap_eV": 5.63, "magnetic_order": "none"}, "notes_on_the_results": {"notes": ["The gap with spin–orbit coupling is HSE06's, less the 0.05 eV that the coupling takes from the gap in r²SCAN on this structure."], "on_the_method": {"known_error": "In our tests on 19 crystals other than halides to which it gave over 6 eV, HSE06 missed the measured gap, mostly an edge of absorption, by 0.65 eV on average, and was usually too narrow."}}, "run_times": {"this_property": ["HSE06 single point with band energies (68 atoms, 12 k-points, bands at 8 k-points): 2.0 min on 16 vCPUs (AMD EPYC).", "r²SCAN+SOC single point with band energies (68 atoms, 3×3×3 k-mesh, with a search for the band edges over many further k-points): 69 s on 16 vCPUs (AMD EPYC).", "Together these used 50 vCPU-minutes.", "Of these, the runs added for a study of the band edges with spin–orbit coupling (methods run: r²SCAN+SOC) used 18 vCPU-minutes.", "A calculation may also rest on runs that weren't added for it."]}}